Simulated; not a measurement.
{"formula": "Pb2B2O5", "space_group": "P1", "property": "refractive index and optical absorption", "method": {"name": "r²SCAN by independent particles, moved to HSE06's gap, without excitons, local fields, phonons or spin–orbit coupling", "program": "dft", "known_error": "In our tests on 54 crystals with direct gaps over 1.2 eV, it missed the refractive index measured below the gap by 3% on average, while Abbe numbers were about a quarter too high, and absorption near the edge was often only half the measured."}, "notes": ["If p, d or f levels of Pb form a band edge, spin–orbit coupling mixes them, which can brighten a weak or forbidden transition, though not one that parity forbids, and can shrink the spread between polarisations.", "The onsets share the error of HSE06's gap. In our tests on 150 semiconductors to which it gave 1 to 4 eV, HSE06 missed the measured gap by 0.3 eV on average, and was up to about 1 eV too narrow in ionic ones.", "Coordinates of k are in the reciprocal axes of the conventional cell.", "The remaining notes are on the crystal's structure and ground state.", "The gap in r²SCAN is typically 20 to 30% too narrow, by our tests.", "With spin–orbit coupling a gap in r²SCAN is usually too narrow, so it needn't be nearer the real one than the gap without."], "caution": "Some of these results are doubtful; see the notes after them.", "values": {"refractive_index_at_long_wavelengths": 2.04, "electronic_permittivity": 4.14, "refractive_index_at_589_nm": 2.1, "refractive_index_at_589_nm_by_polarisation": {"at 25° from a": 2.07, "at 27° from c": 2.1, "at 50° from b": 2.12}, "birefringence_at_long_wavelengths": 0.05, "birefringence_at_589_nm": 0.055, "abbe_number": 23, "onset_of_direct_absorption_at_1_per_μm_eV": 4.05, "onset_above_band_gap_eV": 0.29, "onset_of_direct_absorption_at_10_per_μm_eV": 4.7, "direct_absorption_at_589_nm_per_μm": 0, "efficiency_of_an_ideal_solar_cell_0.5_μm_thick_by_direct_absorption_percent": 0.0}, "structure": {"cell": {"a": 6.999, "b": 7.243, "c": 7.843, "alpha": 76.39, "beta": 76.63, "gamma": 73.66}, "sites": [["Pb", "1a", 0, 0, 0], ["Pb", "1a", 0.0168, 0.0841, 0.4871], ["Pb", "1a", 0.1926, 0.5564, 0.328], ["Pb", "1a", 0.566, 0.9541, 0.8559], ["Pb", "1a", 0.6642, 0.4707, 0.6621], ["Pb", "1a", 0.7514, 0.4872, 0.1711], ["B", "1a", 0.0431, 0.6396, 0.7983], ["B", "1a", 0.1895, 0.3099, 0.6991], ["B", "1a", 0.2023, 0.3453, 0.0069], ["B", "1a", 0.4906, 0.8596, 0.3942], ["B", "1a", 0.5234, 0.1634, 0.1583], ["B", "1a", 0.53, 0.1572, 0.4825], ["O", "1a", 0.0334, 0.2586, 0.0983], ["O", "1a", 0.0455, 0.1889, 0.7305], ["O", "1a", 0.0782, 0.5215, 0.6735], ["O", "1a", 0.117, 0.562, 0.9557], ["O", "1a", 0.305, 0.266, 0.8427], ["O", "1a", 0.3255, 0.2877, 0.5236], ["O", "1a", 0.3445, 0.3235, 0.1262], ["O", "1a", 0.4699, 0.9702, 0.2272], ["O", "1a", 0.4866, 0.6675, 0.4335], ["O", "1a", 0.5153, 0.9504, 0.5223], ["O", "1a", 0.614, 0.2102, 0.2933], ["O", "1a", 0.6627, 0.1712, 0.5965], ["O", "1a", 0.6709, 0.1463, 0.9938], ["O", "1a", 0.9023, 0.4318, 0.407], ["O", "1a", 0.9314, 0.8271, 0.7695]], "relaxed_in": "r²SCAN", "starting_structure": "a calculated one from the Materials Project"}, "ground_state": {"method": "r²SCAN", "program": "dft", "energy_above_hull_meV_per_atom": 0, "magnetic_order": "none"}, "notes_on_the_results": {"notes": ["Every transition is moved up by 0.66 eV, which makes the least direct gap 3.91 eV, as in HSE06. The band gap in HSE06 is 3.76 eV, and without phonons nothing is absorbed between the two.", "The transition across r²SCAN's least direct gap, at the zone-boundary point k = (0, 0.5, 0), is weak: its Kane energy 2|p|²/m is 0.06 eV, as a mean over polarisations. The first transition at that point whose mean Kane energy is 1 eV or more lies 1.41 eV higher.", "Some polarisation reaches 1 per μm at 3.96 eV, and at 4.18 eV all of them do, a spread of 0.22 eV. The first polarisation lies at 46° from b and the last at 23° from a, 88° apart.", "Up to 11 eV, the mean ε₂, smoothed, has a peak of 5.2 at 6.4 eV.", "Spin–orbit coupling, which is left out, narrows the least direct gap by 0.15 eV, and may move the onsets by as much."]}, "run_times": {"this_property": ["HSE06 single point with band energies (27 atoms, 18 k-points, bands at 7 k-points): 73 s on 16 vCPUs (AMD EPYC).", "r²SCAN single point with independent-particle optics, 2 runs (27 atoms, 48 k-points): 31 s (1 k-point for the optics, 42 empty bands) and 6.1 min (79 empty bands) on 16 vCPUs (AMD EPYC).", "Together these used 2.1 vCPU-hours."]}}